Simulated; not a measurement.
{"formula": "SbO(AsO4)", "space_group": "C2/c", "property": "Seebeck coefficient against doping and temperature", "of": {"carriers": "electrons"}, "method": {"name": "Boltzmann equation at a constant relaxation time, on r²SCAN's bands with spin–orbit coupling", "program": "The DFT code and BoltzTraP2 26.3.1", "known_error": "In our only tests with gaps over 1 eV in r²SCAN, on three oxides and TiCoSb, whose gaps reach 2.2 eV, it fell short of all 14 measured coefficients, typically by a third."}, "notes": ["BoltzTraP2 interpolated the bands from 172 k-points that symmetry leaves distinct, and misses further points near the edges by about 1 meV.", "Each mass is that of one parabolic band with as many electrons and the same conductivity or Seebeck coefficient.", "The values without an axis are for grains of all orientations side by side. In so low a symmetry the axes are the conductivity's principal ones, which are found anew at each doping and temperature.", "While one sign of carrier conducts, the coefficient depends on how the relaxation time changes with energy, and not on its length. The second set of values has scattering in proportion to the density of states, which in doped crystals missed measurements by more, nearly always falling short, and sometimes had the wrong sign.", "The highest power factor is sought among the dopings of 10¹⁷ to 10²¹ per cm³ that give the coefficient the carriers' own sign, and leave the Fermi level within 0.5 eV of the gap.", "Doping only moves the Fermi level in the static crystal's bands, which is crude at 10²¹ per cm³. Phonon drag and polarons are left out, and whether the crystal can be so doped or so heated isn't calculated.", "The remaining notes are on the crystal's structure and ground state.", "The gap in r²SCAN is typically 20 to 30% too narrow, by our tests."], "caution": "Some of these results are doubtful; see the notes after them.", "structure": {"cell": {"a": 6.75, "b": 8.569, "c": 7.14, "beta": 114.5}, "sites": [["Sb", "4a", 0, 0, 0], ["As", "4e", 0, 0.3209, 0.25], ["O", "4e", 0, 0.9178, 0.25], ["O", "8f", 0.1112, 0.2089, 0.1239], ["O", "8f", 0.1908, 0.4342, 0.4252]], "relaxed_in": "r²SCAN", "starting_structure": "a calculated one from the Open Quantum Materials Database"}, "values": {"net_doping_per_cm3": [1e+18, 1e+19, 1e+20, 1e+21], "seebeck_coefficient_microvolt_per_K": {"300 K": [-388, -198, -62, null], "600 K": [-478, -283, -114, null], "900 K": [-532, -336, -155, null]}, "seebeck_coefficient_with_scattering_by_density_of_states_microvolt_per_K": {"300 K": [-337, -155, -38, null], "600 K": [-428, -235, -76, null], "900 K": [-480, -284, -109, null]}, "seebeck_coefficient_by_axis_microvolt_per_K": {"best conducting": {"300 K": [-388, -198, -62, null], "600 K": [-478, -283, -114, null], "900 K": [-532, -336, -155, null]}, "second": {"300 K": [-387, -198, -61, null], "600 K": [-478, -283, -114, null], "900 K": [-532, -335, -154, null]}, "third": {"300 K": [-388, -199, -62, null], "600 K": [-478, -284, -114, null], "900 K": [-533, -336, -155, null]}}, "conductivity_over_relaxation_time_1e18_per_ohm_m_s": {"300 K": [0.063, 0.62, 5.9, null], "600 K": [0.061, 0.6, 5.7, null], "900 K": [0.058, 0.58, 5.6, null]}, "conductivity_over_relaxation_time_by_axis_1e18_per_ohm_m_s": {"best conducting": {"300 K": [0.068, 0.68, 6.4, null], "600 K": [0.066, 0.65, 6.2, null], "900 K": [0.063, 0.63, 6.1, null]}, "second": {"300 K": [0.063, 0.63, 5.9, null], "600 K": [0.061, 0.6, 5.7, null], "900 K": [0.058, 0.58, 5.6, null]}, "third": {"300 K": [0.057, 0.57, 5.3, null], "600 K": [0.055, 0.55, 5.2, null], "900 K": [0.053, 0.53, 5.1, null]}}, "fermi_level_above_the_conduction_band_bottom_eV": {"300 K": [-0.05, 0.02, 0.17, null], "600 K": [-0.16, -0.03, 0.15, null], "900 K": [-0.29, -0.1, 0.13, null]}, "conductivity_mass_in_electron_masses": {"300 K": [0.45, 0.45, 0.48, null], "600 K": [0.47, 0.47, 0.49, null], "900 K": [0.48, 0.49, 0.51, null]}, "seebeck_mass_in_electron_masses": {"300 K": [0.44, 0.44, 0.45, null], "600 K": [0.44, 0.45, 0.45, null], "900 K": [0.45, 0.45, 0.46, null]}, "highest_power_factor_over_relaxation_time_1e10_W_per_m_K2_s": {"300 K": 2.7, "600 K": 7.5, "900 K": 13}, "doping_at_that_power_factor_per_cm3": {"300 K": 3e+19, "600 K": 7e+19, "900 K": 1e+20}, "seebeck_coefficient_at_that_power_factor_microvolt_per_K": {"300 K": -133, "600 K": -133, "900 K": -137}, "gap_of_these_bands_eV": 2.87}, "ground_state": {"method": "r²SCAN", "program": "dft", "energy_above_hull_meV_per_atom": 9, "magnetic_order": "none"}, "notes_on_the_results": {"notes": ["The bands have a gap of 2.87 eV, against a gap of 2.87 eV without spin–orbit coupling.", "Within 0.3 eV of their bottom, the conduction bands have minima at Γ (one valley).", "A null Seebeck coefficient at one doping is where the Fermi level would lie over 0.5 eV beyond the gap, which wasn't calculated.", "The remaining notes are on the crystal's structure and ground state.", "The crystal lies 9 meV per atom above another structure of this formula, one from the Materials Project in space group P2_12_12_1."]}, "run_times": {"this_property": ["r²SCAN+SOC single point with band energies, 3 runs (14 atoms, 48 k-points): from 13 s (bands at 88 k-points) to 36 s (bands at 72 k-points) on 16 vCPUs, summing to 79 s.", "BoltzTraP2, band interpolation and Boltzmann transport (14 atoms, 12 bands, 172 irreducible k-points): 9 s on 4 vCPUs (AMD EPYC).", "BoltzTraP2, band interpolation and search for valleys (14 atoms, 12 bands, 172 irreducible k-points): 4 s on 4 vCPUs (AMD EPYC).", "Together these used 22 vCPU-minutes."]}}